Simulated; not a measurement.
{"material": "amorphous Si₅₈Al₂₄Sr₁₁B₇ oxide", "family": "silicate glasses and oxynitrides", "design": {"base": "Si", "second": "Sr", "second_percent": 11, "third": "B", "third_percent": 7, "fourth": "Al", "fourth_percent": 24, "nitrogen": 0}, "nominal_atomic_percent": {"Al": 8.78, "B": 2.56, "O": 63.44, "Si": 21.21, "Sr": 4.02}, "method": "One cell of this glass, which learned potentials quenched from the melt and DFT then relaxed. One cell's values scatter about the glass's. Springs kept the hot anions from pairing. So fast a quench leaves more disorder than a real glass has, and the composition may really crystallise or unmix. VASP then calculated the cells in r²SCAN+rVV10 at one k-point, without spin. A cell counts as relaxed if no force is over 0.15 eV/Å. A learned potential proposes how the ions follow a strain or a field, and directions in which it slides are pinned. That can leave one cell's modulus a fifth too high. The moduli are Voigt's averages, an upper bound. Neighbours are counted within 1.32 times the cation's usual distance to its three nearest anions, and their means are over the cations. The mean bond length averages each kind of bond's median. The formation energy is from the elements' crystals and molecules, whose runs had their own cutoff and k-meshes, with no correction. The electrons' responses are plain r²SCAN's. The spectrum is of independent electrons on a finer mesh, with the empty bands raised by HSE06's shift. Tauc's line is fitted where α is 30,000 to 200,000 per cm, and no gap is given where it ends well below the cells' lowest transitions. The index is at 633 nm, from ε∞ in a finite field, with that spectrum's dispersion.", "check_against_measurements": {"summary": "Against measurements on dense films and bulk glasses of oxides and oxynitrides, this method's mean error, and its root-mean-square error in a change, were: density 1% low and 5% (45 cases); Young's modulus 18% low and 21% (29 cases); index 1% high and 3% (34 cases); dielectric constant κ 3% low and 37% (76 cases); Tauc gap 13% low and 23% (31 cases, and 1 with no value). Over amorphous materials of all sorts, they were 1% high and 2% for 50 bond lengths, and 1% high and 13% for 53 coordination numbers. No formation energy or thermal conductivity was compared.", "properties": {"density": {"bar": "met", "least_change_taken_as_resolved": "12%"}, "Young's modulus": {"bar": "missed, with an error in a change of 21% (23% among films), against a bar of 11% and 64% for predicting no change", "least_change_taken_as_resolved": "26%"}, "refractive index": {"bar": "missed, with an error in a change of 4.1% among films, against a bar of 3.5% and 19% for predicting no change", "least_change_taken_as_resolved": "7%"}, "dielectric constant κ": {"bar": "missed, with an error in a change of 37% (45% among films), against a bar of 15% and 90% for predicting no change", "least_change_taken_as_resolved": "57%"}, "Tauc gap": {"bar": "missed, with an error in a change of 23%, against a bar of 9% and 39% for predicting no change", "least_change_taken_as_resolved": "26%"}, "mean bond length": {"bar": "missed, with an error in a change of 2.7% among films, against a bar of 2% and 22% for predicting no change", "least_change_taken_as_resolved": "4%"}, "mean coordination number": {"bar": "missed, with an error in a change of 13% (15% among films), against a bar of 10% and 69% for predicting no change", "least_change_taken_as_resolved": "17%"}}}, "atoms_in_the_cell": {"Al": 9, "B": 3, "O": 64, "Si": 21, "Sr": 4}, "density_g_per_cm3": 2.586, "youngs_modulus_gpa": 60.102, "mean_coordination": 4.243, "mean_bond_length_angstrom": 1.828, "formation_energy_ev_per_atom": -3.056, "static_dielectric_constant": 5.644, "refractive_index": 1.524, "tauc_gap_ev": 6.914, "bulk_modulus_gpa": 37.724, "shear_modulus_gpa": 24.343, "electronic_dielectric_constant": 2.295, "hse06_gap_between_levels_at_gamma_ev": 5.508, "failures": [], "structure_from_the_learned_potential": {"cubic_cell_side_angstrom": 11.319, "positions_angstrom": {"Al": [[5.061, 4.225, 3.299], [6.808, 4.33, 5.686], [0.967, 8.892, 8.532], [6.822, 9.357, 4.555], [2.394, 7.669, 1.257], [9.645, 4.589, 10.463], [5.114, 0.81, 11.286], [7.068, 2.454, 1.865], [8.878, 5.492, 7.77]], "B": [[2.437, 1.54, 0.208], [5.7, 5.873, 10.246], [1.841, 8.374, 6.158]], "O": [[5.933, 0.495, 7.446], [10.86, 8.006, 8.094], [9.169, 9.388, 10.207], [5.403, 3.265, 5.894], [9.944, 8.646, 5.659], [8.403, 3.545, 2.06], [5.531, 6.75, 11.271], [0.942, 6.757, 1.907], [3.144, 8.252, 5.709], [1.038, 10.086, 9.79], [2.129, 7.587, 8.908], [6.46, 10.283, 3.14], [5.324, 9.827, 5.367], [1.953, 9.3, 0.796], [1.27, 2.487, 8.48], [6.542, 6.959, 2.237], [0.908, 7.346, 5.821], [0.321, 6.556, 10.637], [2.845, 6.72, 11.173], [5.346, 6.375, 9.025], [5.836, 2.692, 3.068], [8.779, 5.905, 3.246], [6.017, 10.835, 0.651], [6.383, 5.237, 4.206], [7.785, 0.146, 9.387], [8.053, 10.421, 5.221], [4.361, 5.414, 6.768], [3.455, 1.192, 7.641], [8.359, 9.773, 1.395], [3.63, 1.226, 0.714], [8.084, 3.255, 5.314], [6.104, 4.603, 10.392], [3.972, 7.621, 1.998], [1.356, 0.664, 0.344], [6.641, 2.483, 8.944], [8.998, 5.801, 9.438], [6.237, 2.264, 0.22], [10.801, 10.435, 0.661], [5.433, 7.761, 6.888], [2.675, 3.388, 6.496], [6.654, 9.037, 9.325], [2.215, 2.749, 10.917], [8.437, 3.359, 10.737], [10.086, 7.949, 0.952], [11.107, 3.653, 10.364], [9.103, 3.779, 7.691], [4.115, 9.893, 7.704], [1.49, 9.397, 6.936], [7.85, 0.906, 2.075], [8.248, 1.415, 7.054], [8.651, 9.753, 7.666], [3.642, 4.427, 4.359], [7.31, 7.708, 4.595], [1.934, 4.894, 9.397], [10.421, 11.144, 6.228], [9.97, 5.378, 0.904], [11.273, 0.843, 3.863], [10.813, 4.12, 3.02], [4.75, 5.064, 1.849], [10.5, 2.389, 5.894], [4.635, 0.126, 9.738], [9.892, 6.15, 6.508], [1.375, 1.123, 6.137], [7.008, 5.531, 7.043]], "Si": [[3.993, 4.083, 5.917], [11.228, 0.981, 5.424], [7.147, 10.758, 1.788], [1.024, 10.391, 0.043], [11.038, 6.685, 0.808], [9.273, 10.02, 6.204], [7.306, 6.509, 3.571], [1.261, 3.451, 9.795], [4.46, 8.959, 6.381], [10.696, 7.545, 6.576], [6.914, 3.22, 10.356], [1.831, 6.415, 9.967], [9.567, 9.378, 0.427], [7.217, 1.124, 8.262], [9.466, 4.683, 2.413], [5.555, 6.277, 7.434], [9.074, 2.736, 6.508], [4.504, 0.1, 8.147], [5.122, 6.588, 1.541], [8.0, 9.809, 9.149], [2.138, 2.012, 7.212]], "Sr": [[10.501, 1.541, 1.873], [1.135, 5.368, 4.163], [4.53, 8.785, 10.122], [6.44, 1.025, 4.918]]}}, "structure_relaxed_by_dft": {"cubic_cell_side_angstrom": 11.287, "positions_angstrom": {"Al": [[5.041, 4.217, 3.285], [6.791, 4.311, 5.671], [0.974, 8.872, 8.503], [6.804, 9.335, 4.55], [2.392, 7.653, 1.271], [9.623, 4.574, 10.436], [5.097, 0.811, 11.26], [7.031, 2.449, 1.863], [8.836, 5.483, 7.755]], "B": [[2.439, 1.543, 0.217], [5.695, 5.868, 10.231], [1.84, 8.342, 6.136]], "O": [[5.918, 0.487, 7.425], [10.838, 7.979, 8.07], [9.139, 9.347, 10.179], [5.379, 3.259, 5.885], [9.922, 8.627, 5.631], [8.347, 3.555, 2.054], [5.529, 6.761, 11.244], [0.949, 6.72, 1.905], [3.147, 8.21, 5.702], [1.04, 10.065, 9.76], [2.144, 7.576, 8.877], [6.425, 10.244, 3.132], [5.311, 9.819, 5.364], [1.936, 9.276, 0.805], [1.256, 2.467, 8.45], [6.55, 6.943, 2.232], [0.906, 7.311, 5.801], [0.332, 6.536, 10.601], [2.85, 6.708, 11.15], [5.315, 6.348, 9.007], [5.801, 2.677, 3.064], [8.776, 5.893, 3.258], [5.993, 10.795, 0.638], [6.367, 5.218, 4.195], [7.762, 0.142, 9.365], [8.033, 10.408, 5.199], [4.335, 5.412, 6.759], [3.444, 1.196, 7.598], [8.33, 9.733, 1.399], [3.625, 1.224, 0.742], [8.066, 3.244, 5.284], [6.121, 4.606, 10.393], [3.97, 7.609, 2.013], [1.349, 0.674, 0.349], [6.621, 2.486, 8.912], [8.953, 5.787, 9.425], [6.219, 2.256, 0.217], [10.76, 10.413, 0.656], [5.438, 7.748, 6.871], [2.647, 3.395, 6.473], [6.621, 9.005, 9.29], [2.232, 2.747, 10.876], [8.439, 3.322, 10.705], [10.069, 7.921, 0.957], [11.092, 3.656, 10.341], [9.091, 3.775, 7.662], [4.094, 9.864, 7.693], [1.483, 9.375, 6.904], [7.815, 0.903, 2.066], [8.23, 1.409, 7.028], [8.615, 9.711, 7.638], [3.628, 4.439, 4.344], [7.291, 7.687, 4.607], [1.949, 4.883, 9.351], [10.399, 11.115, 6.236], [9.944, 5.356, 0.905], [11.209, 0.796, 3.831], [10.782, 4.072, 3.008], [4.757, 5.051, 1.83], [10.48, 2.379, 5.86], [4.601, 0.147, 9.715], [9.845, 6.132, 6.486], [1.383, 1.122, 6.078], [6.985, 5.508, 7.027]], "Si": [[3.972, 4.085, 5.903], [11.194, 0.962, 5.392], [7.117, 10.72, 1.782], [1.016, 10.372, 0.046], [11.017, 6.656, 0.804], [9.247, 9.997, 6.185], [7.296, 6.491, 3.576], [1.271, 3.444, 9.757], [4.453, 8.936, 6.371], [10.662, 7.519, 6.551], [6.909, 3.213, 10.329], [1.845, 6.399, 9.933], [9.537, 9.343, 0.432], [7.2, 1.124, 8.235], [9.439, 4.665, 2.411], [5.539, 6.264, 7.421], [9.056, 2.728, 6.478], [4.484, 0.107, 8.122], [5.123, 6.582, 1.541], [7.972, 9.773, 9.123], [2.121, 2.009, 7.174]], "Sr": [[10.439, 1.534, 1.847], [1.132, 5.32, 4.166], [4.495, 8.771, 10.099], [6.386, 1.013, 4.895]]}}, "run_times": ["melt and quench on the learned potential PET-MAD-S 1.6 (with VASP's single points, to correct its pressure), 6 runs (96 to 101 atoms): 4,794 to 9,386 s each on 4 vCPUs (AMD EPYC).", "r²SCAN+rVV10 relaxation in VASP, 6 runs (96 to 101 atoms): 223 to 1,555 s each on 16 vCPUs (AMD EPYC, Intel Xeon).", "r²SCAN response to a field in VASP, 4 runs (96 to 101 atoms): 1,153 to 2,056 s each on 16 vCPUs (AMD EPYC).", "r²SCAN+rVV10 force constants in VASP, 4 runs (96 to 101 atoms): 466 to 943 s each on 16 vCPUs (AMD EPYC, Intel Xeon).", "r²SCAN+rVV10 elastic constants in VASP, 6 runs (96 to 101 atoms): 745 to 1,012 s each on 16 vCPUs (AMD EPYC, Intel Xeon).", "HSE06 levels in VASP, 4 runs (96 to 101 atoms): 112 to 169 s each on 16 vCPUs (AMD EPYC, Intel Xeon).", "r²SCAN optical spectrum in VASP, 4 runs (96 to 101 atoms): 430 to 806 s each on 16 vCPUs (AMD EPYC, Intel Xeon)."]}